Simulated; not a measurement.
{"formula": "La3Ga4Al7", "space_group": "C2/m", "property": "Bader charges", "method": {"name": "r²SCAN, with Bader's analysis of the density", "program": "our DFT code", "known_error": "In our tests on over 100 crystals, our DFT code's and VASP's mean charges of an element differed by 0.01 e in the median, and by about 0.3 e at most, in perchlorates, where our DFT code's match a calculation with all the electrons."}, "notes": ["Sites are numbered by element in the order of the structure's list, and are given only where an element's atoms differ by 0.05 e or more.", "A Bader charge is not an oxidation state: in a salt it's usually smaller, and in an alloy it also counts how the atoms share the space.", "Our own script averages the atoms' charges, and gives any maximum of the density on a bond between two like atoms of a non-metal or metalloid to those atoms.", "Electrons between the atoms, as in an electride, count as an atom's unless the density has a maximum there."], "values": {"mean_charges_e": {"La": 1.26, "Ga": -1.53, "Al": 0.33}, "charges_of_unlike_sites_e": {"La1": 1.31, "La2": 1.23, "Ga1": -1.38, "Ga2": -1.67, "Al1": 0.02, "Al2": 0.37, "Al3": 0.59, "Al4": 0.2}, "mean_basin_volumes_Å3": {"La": 22.8, "Ga": 25.6, "Al": 16.7}}, "structure": {"cell": {"a": 16.401, "b": 4.367, "c": 10.017, "beta": 126.72}, "sites": [["La", "2a", 0, 0, 0], ["La", "4i", 0.3175, 0, 0.3141], ["Ga", "4i", 0.1341, 0, 0.8595], ["Ga", "4i", 0.3355, 0, 0.7118], ["Al", "2c", 0, 0, 0.5], ["Al", "4i", 0.146, 0, 0.4164], ["Al", "4i", 0.3326, 0, 0.9727], ["Al", "4i", 0.4949, 0, 0.7124]], "relaxed_in": "r²SCAN", "starting_structure": "a calculated one from the Alexandria database"}, "ground_state": {"method": "r²SCAN", "program": "our DFT code", "energy_above_hull_meV_per_atom": 33, "magnetic_order": "none"}, "run_times": {"this_property": ["Our DFT code, r²SCAN single point with Bader charges (14 atoms, 324 k-points): 24 s on 16 vCPUs (AMD EPYC)."]}}